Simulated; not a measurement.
{"formula": "FeRhSbO6", "space_group": "P-31c", "property": "orbital make-up of the electronic states", "method": {"name": "r²SCAN+U (U = 2.5 eV on Fe), with Löwdin's projections of the states", "program": "our DFT code", "known_error": "In our tests on eleven compounds of Cr to Ni, VASP's U, which acts on other orbitals than our DFT code's, gave the d states 1 to 9 points more of the valence edge, in one made the lowest empty state another band's, and moved the d states' centre up by up to 0.4 eV and the anion's p down by up to 0.6 in the five where those were compared, while another choice of orbitals often changes a share by 10 to 60% of itself."}, "notes": ["Our DFT code projects the states on free atoms' orbitals, made orthogonal by Löwdin's method, and our own script averages over energy, so counts and shares are approximate.", "A shell's centre is the mean energy of the middle 80% of its filled states, over all its element's atoms, and its marks are the means around their 10% and 90% points. Its count includes its share of the bonds, so a formally empty shell has one too.", "What a shell has below the lowest energy that is counted, as in the 2s bands of N, O and F, is left out, so its count can be short.", "Energies are from the Fermi level, and states are counted down to −12 eV, or −17 for Sb 5s. A shell may have gaps between its marks, so its centre is a mean and needn't be a level. Weight in a distant band can pull a mark far out, and the centre too.", "The U lowers the filled states of the shell that it acts on and raises the empty ones, so these figures depend on its size.", "Densities of states are of both spins, and are converged to about 5%, except beside narrow peaks and in dips. Those at the Fermi level are averaged over about 0.1 eV, so beside a steep edge they take in its tail.", "The rest of the states lies in shells that aren't named, such as most elements' outer s, or in no orbital, as between the atoms. Most metals' empty p shells aren't projected on, so their neighbours' counts and shares take in part of that weight.", "These states are calculated without spin–orbit coupling, which would split Sb 5p.", "The remaining notes are on the crystal's structure and ground state.", "The magnetic orders were compared without spin–orbit coupling, which is strong on Rh, and can change which is lowest.", "r²SCAN+U can choose the wrong magnetic order, or give one to a crystal that really has none."], "caution": "The crystal's structure or ground state is in some doubt; see the notes after the results.", "values": {"filled_shells": {"Fe 3d": {"electrons_per_atom": 5.6, "centre_eV": -6.63, "lower_mark_eV": -7.8, "upper_mark_eV": -2.7}, "Rh 4d": {"electrons_per_atom": 7.0, "centre_eV": -3.16, "lower_mark_eV": -6.5, "upper_mark_eV": -0.3}, "Sb 5s": {"electrons_per_atom": 0.7, "centre_eV": -8.61, "lower_mark_eV": -9.4, "upper_mark_eV": -3.5}, "Sb 5p": {"electrons_per_atom": 1.0, "centre_eV": -5.71, "lower_mark_eV": -7.4, "upper_mark_eV": -2.9}, "O 2p": {"electrons_per_atom": 5.0, "centre_eV": -3.66, "lower_mark_eV": -6.8, "upper_mark_eV": -1.2}}, "states_at_the_fermi_level_per_eV_per_atom": 0.25, "mean_states_per_eV_per_atom_in_ranges_from_the_fermi_level": {"−1.5 to 0 eV": 0.5, "−0.3 to 0 eV": 0.44, "0 to 0.3 eV": 0.19, "0 to 1.5 eV": 0.075}, "shares_at_the_fermi_level_percent": {"Rh 4d": 49, "O 2p": 47, "Fe 3d": 2, "Sb 5p": 1, "Sb 5s": 1, "the rest": 2}, "states_at_the_fermi_level_per_eV_per_atom_of_its_element": {"Fe 3d": 0.037, "Rh 4d": 1.08, "Sb 5s": 0.012, "Sb 5p": 0.014, "O 2p": 0.17}}, "structure": {"cell": {"a": 5.103, "c": 8.679}, "sites": [["Fe", "2b", 0, 0, 0], ["Rh", "2c", "1/3", "2/3", 0.25], ["Sb", "2d", "2/3", "1/3", 0.25], ["O", "12i", 0.0007, 0.3399, 0.1282]], "relaxed_in": "r²SCAN+U (U = 2.5 eV on Fe)", "starting_structure": "a calculated one from the Alexandria database"}, "ground_state": {"method": "r²SCAN+U", "program": "our DFT code", "energy_above_hull_meV_per_atom": 120, "magnetic_order": "ferrimagnetic", "kind_of_order_is_decided_in_this_method": false}, "notes_on_the_results": {"notes": ["Within 1.5 eV of the Fermi level the density of states, per eV and atom and averaged over about 0.1 eV, is highest (0.70) at −0.45 eV. It stays above half of that from −0.78 to −0.08 eV. Unaveraged, it is under 0.002, as in a gap or a very light band, from about +0.53 to +1.53 eV.", "The remaining notes are on the crystal's structure and ground state.", "The magnetic order is undecided, since the lowest states are too close to rank with confidence.", "The Rh ions lie on a symmetry axis and, by a rough count from the net moment, may have their d level partly filled, and no run started from a Jahn–Teller distortion that alternates from ion to ion. So r²SCAN+U could have missed a gap that needs such a distortion, or an order of the orbitals or charges.", "The electrons with a U may settle in several states, and this is the lowest that a search found in this cell.", "The crystal comes out as a metal with its U, which suits insulators: a U favours moments, and an order of charges or orbitals that would open a gap can be missed."]}, "run_times": {"this_property": ["Our DFT code, r²SCAN+U single point with density of states (18 atoms, 256 k-points, 1,800-point k-mesh for the density of states, spin-polarised): 72 s on 16 vCPUs (AMD EPYC)."]}}